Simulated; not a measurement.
{"material": "amorphous SiO₂/largely crystalline HfO₂ with an oxide layer of 75% Nb and 25% Y", "family": "dipole layers between amorphous silica and largely crystalline hafnia", "design": {"dopant": "Y", "codopant": "Nb", "share": 75}, "added_cations_1e14_per_cm2": {"Nb": 5.44, "Y": 1.81}, "method": "Learned potentials made this structure. NEP89 quenched the two films, and PET-MAD relaxed them, and then, with every mass set to 25 u, melted the middle of the stack at 5000 K, held it at 3200 K for 4.5 ps, cooled it to 1400 K in 9 ps and then to 100 K, and relaxed it. r²SCAN at 500 eV (PAW, Γ point, dipole correction) then relaxed it for up to 12 steps, towards 0.12 eV/Å. Atoms tagged 0 stayed where the potentials put them, and those tagged 2 moved as one body. The undoped stacks' and crystalline oxides' values were calculated beforehand in the DFT code, with the same PAW files. A threshold shift is the vacuum step of a blank, which is the same stack with a layer of HfO₂, less this stack's.", "check_against_measurements": "This method missed its check: for six elements, differences between mean shifts were 0.32 V off, where 0.25 was allowed and predicting no change gives 0.44. That supports a large change's direction, and not its size. The other quantities are unchecked. No measured shift was compared for Nb. Measured with Y alone, in other stacks: −0.14 V for 0.1 nm of its oxide, and −0.22 V for 0.7 nm (Zheng et al., IEEE Transactions on Electron Devices, 2022).", "limits": "There is no silicon channel, gate metal or fixed charge, and the layer was put at the interface by hand. The potentials have no explicit long-range electrostatics. PET-MAD's energies favour large dipoles more than r²SCAN's do, so it probably exaggerates differences between layers. The slab's free faces can set its gap. The melt's height is fixed by an assumed volume for each oxide, which the added thickness mostly repeats.", "note": "This is one small glass. Its step scatters from glass to glass by 0.6 to 1.2 V, depending on the layer, so only the mean of many is a prediction. A state's shares are as the DFT code divides it among the atoms, and another division would give other shares.", "zero_of_the_shifts": "The blank only adds HfO₂ to HfO₂, which should shift nothing, yet its vacuum step lies 0.26 ± 0.05 V from that of the stack with no layer, for an unknown cause. So the zero of these shifts is unsure by about that much, and those from the blank were mostly more negative than the measured ones. This layer's mean shift is negative from the blank and positive from the stack with no layer, so the calculation doesn't show which way it moves a threshold.", "threshold_shift_of_all_cells_V": {"mean": -0.268, "standard_error": 0.062, "cells": 126, "mean_from_the_stack_with_no_layer": 0.007}, "r2SCAN": {"vacuum_step_hafnia_less_silica_eV": -0.619, "slab_gap_eV": 2.879, "highest_filled_state_shares": {"O": 0.93, "Si": 0.0, "Hf": 0.01, "Nb": 0.0, "Y": 0.06}, "lowest_empty_state_shares": {"O": 0.3, "Si": 0.01, "Hf": 0.04, "Nb": 0.65, "Y": 0.0}, "threshold_shift_V": -1.235, "largest_force_left_eV_per_angstrom": 0.101, "dopants": {"Nb": {"effective_coordination_number": 4.64, "oxygen_bond_angstrom": 1.923, "share_of_its_oxygens_on_Si": 0.23, "share_of_its_oxygens_on_Hf": 0.62}, "Y": {"effective_coordination_number": 4.62, "oxygen_bond_angstrom": 2.229, "share_of_its_oxygens_on_Si": 0.27, "share_of_its_oxygens_on_Hf": 0.45}}, "Si_O_Si_bridges": 42, "oxygens_on_one_Si": 12, "O_O_bonds": 0}, "structure_from_the_learned_potentials": {"cell_angstrom": [10.5, 10.5, 30.0], "elements": "O O O O O O O O O O Si O O Si O Si O Si Si Si O O Si O Si Si O O O O O O O O O Si Si Si Si O O O O Si Si Si Si O O O O O O Si O Si Si Si O Si Si O O O Si O O O O O O O Hf O O Hf O O O Hf Hf O Hf O Hf Hf Hf Hf O Hf O O Hf O O O Hf Hf Hf O O O O O O O O O O O O Hf Hf O Hf Hf O O O Hf O O Hf O O O O O Hf O O O O O O Hf O O Hf O O O O Hf Nb Nb O O O O O O O O Nb O O O O O O Nb O Y Nb O O Nb Y O", "tags": "00000010100110011001011100111000000101111111001101010010101110101011111111121122221111221121212211222221111222121122121111112121212212212211222211111111111111111111111111", "positions_angstrom": [[5.554, 1.892, 6.408], [6.562, 4.452, 5.899], [10.26, 9.547, 7.845], [0.335, 1.472, 8.964], [4.855, 10.169, 7.772], [3.696, 0.195, 5.431], [3.163, 0.055, 17.313], [0.95, 10.071, 5.518], [9.764, 4.18, 12.728], [6.982, 8.707, 7.873], [5.445, 3.518, 6.702], [1.493, 6.247, 15.241], [4.176, 0.509, 11.73], [2.313, 3.588, 6.335], [0.058, 5.784, 8.11], [3.54, 7.215, 9.844], [1.845, 4.989, 12.377], [0.138, 5.9, 6.496], [1.889, 1.726, 8.567], [4.818, 7.454, 13.579], [4.656, 7.613, 8.677], [2.035, 7.032, 9.261], [8.747, 8.598, 19.623], [7.815, 3.559, 9.794], [2.177, 0.62, 5.891], [10.296, 10.442, 9.173], [6.848, 3.999, 12.208], [1.71, 9.178, 12.773], [8.052, 1.817, 11.807], [8.821, 9.131, 5.814], [3.919, 3.954, 6.244], [5.776, 3.847, 8.292], [0.394, 7.495, 6.146], [2.238, 0.575, 7.5], [6.264, 9.827, 5.632], [4.701, 9.505, 11.419], [7.304, 8.705, 6.259], [4.13, 1.897, 10.855], [0.938, 5.816, 9.461], [0.055, 6.651, 13.229], [8.881, 0.037, 10.018], [6.495, 5.705, 10.327], [3.589, 8.458, 10.897], [2.823, 4.628, 11.144], [7.601, 5.665, 6.342], [6.919, 4.729, 9.096], [8.788, 0.381, 11.634], [0.358, 7.945, 17.572], [7.612, 5.646, 7.964], [3.831, 5.832, 10.667], [9.173, 5.46, 5.895], [10.323, 0.536, 12.15], [2.057, 3.175, 7.883], [10.387, 9.056, 6.302], [0.957, 9.788, 10.145], [5.102, 0.3, 6.288], [6.72, 5.627, 11.946], [5.566, 8.991, 8.638], [1.82, 4.495, 9.868], [0.642, 9.671, 11.734], [7.085, 2.842, 11.046], [7.103, 7.134, 5.805], [5.302, 8.936, 12.88], [1.957, 2.213, 5.469], [0.236, 5.314, 12.259], [1.336, 4.87, 5.985], [5.786, 9.503, 10.187], [7.986, 6.56, 12.363], [3.64, 3.286, 11.541], [10.464, 5.94, 10.747], [3.056, 1.613, 9.691], [5.711, 2.156, 10.543], [1.408, 9.52, 18.082], [8.656, 4.105, 20.452], [8.265, 2.584, 16.748], [1.404, 7.322, 23.036], [2.104, 5.954, 18.022], [7.448, 9.322, 20.343], [8.404, 5.957, 24.512], [10.155, 4.657, 24.141], [4.907, 2.073, 23.039], [4.907, 5.954, 24.508], [10.303, 1.11, 20.272], [2.487, 8.656, 15.795], [3.129, 3.292, 20.494], [0.439, 5.847, 16.91], [6.653, 9.906, 24.138], [6.657, 4.661, 24.139], [10.454, 3.96, 16.217], [5.779, 8.551, 19.443], [6.653, 8.433, 22.746], [5.028, 2.356, 16.516], [1.404, 2.071, 23.04], [7.178, 4.906, 14.864], [1.403, 8.762, 24.561], [8.402, 0.704, 24.516], [4.301, 8.813, 16.649], [10.107, 5.441, 20.479], [10.152, 9.908, 24.139], [3.155, 3.183, 22.755], [10.155, 3.183, 22.753], [8.401, 8.763, 24.558], [4.908, 3.514, 24.566], [1.549, 4.878, 20.502], [5.989, 10.421, 18.368], [4.586, 7.514, 20.743], [10.008, 2.186, 18.602], [4.901, 0.704, 24.511], [10.155, 8.433, 22.749], [3.154, 8.434, 22.749], [10.305, 8.698, 14.579], [8.404, 7.321, 23.034], [2.903, 6.319, 19.758], [5.145, 7.539, 15.155], [4.904, 7.322, 23.034], [3.156, 4.657, 24.141], [1.715, 10.462, 19.861], [1.405, 5.953, 24.509], [6.909, 1.468, 14.353], [6.462, 0.933, 20.374], [9.936, 9.696, 19.503], [1.346, 2.219, 20.99], [9.308, 8.757, 16.428], [7.211, 4.935, 17.996], [8.405, 3.514, 24.566], [1.705, 7.646, 20.884], [10.152, 5.905, 22.554], [2.87, 2.607, 18.635], [8.405, 2.071, 23.041], [4.865, 2.154, 20.922], [1.404, 3.511, 24.569], [3.147, 0.656, 22.555], [5.504, 6.255, 12.772], [3.154, 5.906, 22.555], [10.15, 0.655, 22.556], [3.049, 9.31, 20.789], [4.904, 8.762, 24.562], [6.652, 0.656, 22.555], [6.678, 1.336, 17.025], [5.484, 7.607, 17.705], [1.401, 0.703, 24.513], [6.656, 5.906, 22.551], [6.657, 3.184, 22.752], [3.153, 9.909, 24.139], [1.675, 7.802, 14.312], [8.341, 3.704, 18.601], [5.323, 10.192, 15.581], [6.919, 2.265, 18.864], [7.756, 8.316, 14.683], [9.195, 6.735, 16.156], [8.402, 1.475, 20.907], [9.755, 1.696, 14.792], [7.934, 9.892, 12.672], [8.132, 8.282, 18.144], [9.04, 7.888, 13.216], [1.848, 2.165, 15.967], [0.141, 0.018, 16.894], [3.25, 7.255, 13.416], [9.854, 8.617, 11.709], [9.046, 7.252, 20.511], [4.891, 10.028, 20.58], [6.86, 10.174, 14.448], [9.852, 5.121, 18.519], [7.011, 6.343, 16.268], [3.296, 1.89, 17.033], [3.24, 8.513, 18.772], [7.885, 10.349, 16.108], [10.349, 2.097, 16.4], [8.333, 3.366, 14.135], [4.142, 4.816, 19.929]]}, "structure_after_r2SCAN": {"cell_angstrom": [10.5, 10.5, 30.0], "elements": "O O O O O O O O O O Si O O Si O Si O Si Si Si O O Si O Si Si O O O O O O O O O Si Si Si Si O O O O Si Si Si Si O O O O O O Si O Si Si Si O Si Si O O O Si O O O O O O O Hf O O Hf O O O Hf Hf O Hf O Hf Hf Hf Hf O Hf O O Hf O O O Hf Hf Hf O O O O O O O O O O O O Hf Hf O Hf Hf O O O Hf O O Hf O O O O O Hf O O O O O O Hf O O Hf O O O O Hf Nb Nb O O O O O O O O Nb O O O O O O Nb O Y Nb O O Nb Y O", "tags": "00000010100110011001011100111000000101111111001101010010101110101011111111121122221111221121212211222221111222121122121111112121212212212211222211111111111111111111111111", "positions_angstrom": [[5.554, 1.892, 6.408], [6.562, 4.452, 5.899], [10.26, 9.547, 7.845], [0.335, 1.472, 8.964], [4.855, 10.169, 7.772], [3.696, 0.195, 5.431], [3.112, 0.066, 17.242], [0.95, 10.071, 5.518], [9.7, 4.21, 12.71], [6.982, 8.707, 7.873], [5.445, 3.518, 6.702], [1.431, 6.226, 15.173], [4.168, 0.517, 11.73], [2.313, 3.588, 6.335], [0.058, 5.784, 8.11], [3.525, 7.217, 9.832], [1.787, 5.008, 12.368], [0.138, 5.9, 6.496], [1.889, 1.726, 8.567], [4.757, 7.44, 13.546], [4.656, 7.613, 8.677], [2.022, 7.035, 9.244], [8.749, 8.632, 19.596], [7.811, 3.556, 9.793], [2.177, 0.62, 5.891], [10.296, 10.442, 9.173], [6.839, 3.999, 12.203], [1.696, 9.237, 12.79], [8.0, 1.784, 11.782], [8.821, 9.131, 5.814], [3.919, 3.954, 6.244], [5.776, 3.847, 8.292], [0.394, 7.495, 6.146], [2.238, 0.575, 7.5], [6.264, 9.827, 5.632], [4.67, 9.509, 11.401], [7.304, 8.705, 6.259], [4.101, 1.914, 10.87], [0.924, 5.826, 9.46], [0.001, 6.69, 13.186], [8.871, 0.029, 9.994], [6.471, 5.694, 10.322], [3.557, 8.472, 10.87], [2.782, 4.639, 11.152], [7.601, 5.665, 6.342], [6.919, 4.729, 9.096], [8.768, 0.365, 11.611], [0.301, 7.954, 17.563], [7.612, 5.646, 7.964], [3.798, 5.836, 10.667], [9.173, 5.46, 5.895], [10.299, 0.568, 12.122], [2.057, 3.175, 7.883], [10.387, 9.056, 6.302], [0.967, 9.808, 10.145], [5.102, 0.3, 6.288], [6.694, 5.624, 11.945], [5.566, 8.991, 8.638], [1.792, 4.5, 9.868], [0.632, 9.703, 11.732], [7.064, 2.843, 11.04], [7.103, 7.134, 5.805], [5.259, 8.918, 12.855], [1.957, 2.213, 5.469], [0.181, 5.338, 12.24], [1.336, 4.87, 5.985], [5.775, 9.507, 10.186], [7.945, 6.59, 12.322], [3.579, 3.287, 11.563], [10.429, 5.96, 10.725], [3.05, 1.615, 9.692], [5.67, 2.197, 10.544], [1.361, 9.527, 18.07], [8.665, 4.128, 20.401], [8.226, 2.594, 16.676], [1.408, 7.385, 22.972], [2.098, 5.997, 17.937], [7.481, 9.38, 20.336], [8.407, 6.019, 24.448], [10.158, 4.72, 24.077], [4.91, 2.136, 22.975], [4.91, 6.016, 24.444], [10.305, 1.143, 20.232], [2.417, 8.631, 15.762], [3.129, 3.338, 20.42], [0.411, 5.863, 16.87], [6.656, 9.969, 24.074], [6.66, 4.723, 24.075], [10.392, 3.969, 16.188], [5.84, 8.592, 19.388], [6.656, 8.496, 22.682], [5.002, 2.349, 16.442], [1.407, 2.134, 22.976], [7.145, 4.946, 14.798], [1.406, 8.825, 24.497], [8.405, 0.767, 24.452], [4.229, 8.801, 16.627], [10.109, 5.464, 20.44], [10.155, 9.97, 24.075], [3.158, 3.246, 22.691], [10.158, 3.246, 22.689], [8.404, 8.826, 24.494], [4.911, 3.576, 24.501], [1.558, 4.927, 20.433], [5.981, 10.443, 18.328], [4.578, 7.574, 20.659], [9.988, 2.188, 18.528], [4.904, 0.767, 24.447], [10.158, 8.496, 22.685], [3.157, 8.497, 22.685], [10.243, 8.708, 14.555], [8.407, 7.384, 22.97], [2.904, 6.367, 19.679], [5.065, 7.525, 15.124], [4.906, 7.384, 22.97], [3.159, 4.72, 24.077], [1.716, 10.501, 19.824], [1.408, 6.015, 24.445], [6.875, 1.446, 14.306], [6.456, 0.982, 20.329], [9.942, 9.721, 19.444], [1.326, 2.277, 20.922], [9.273, 8.774, 16.409], [7.237, 4.934, 17.92], [8.408, 3.577, 24.502], [1.709, 7.695, 20.82], [10.155, 5.967, 22.489], [2.872, 2.599, 18.579], [8.408, 2.134, 22.977], [4.867, 2.204, 20.858], [1.407, 3.574, 24.504], [3.15, 0.718, 22.49], [5.463, 6.24, 12.756], [3.158, 5.969, 22.491], [10.153, 0.718, 22.492], [3.07, 9.352, 20.728], [4.907, 8.824, 24.498], [6.655, 0.718, 22.491], [6.65, 1.353, 16.986], [5.46, 7.634, 17.67], [1.404, 0.766, 24.449], [6.659, 5.968, 22.487], [6.66, 3.247, 22.688], [3.156, 9.972, 24.075], [1.62, 7.799, 14.274], [8.362, 3.712, 18.548], [5.27, 10.178, 15.556], [6.919, 2.284, 18.808], [7.688, 8.308, 14.651], [9.154, 6.756, 16.134], [8.41, 1.529, 20.843], [9.716, 1.675, 14.751], [7.925, 9.864, 12.651], [8.072, 8.314, 18.141], [8.98, 7.925, 13.183], [1.811, 2.202, 15.916], [0.117, 0.023, 16.847], [3.19, 7.251, 13.358], [9.855, 8.65, 11.69], [9.044, 7.281, 20.465], [4.908, 10.059, 20.516], [6.797, 10.161, 14.432], [9.866, 5.136, 18.487], [6.957, 6.363, 16.222], [3.27, 1.898, 16.959], [3.185, 8.535, 18.694], [7.844, 10.34, 16.081], [10.33, 2.09, 16.348], [8.299, 3.375, 14.143], [4.136, 4.858, 19.836]]}, "run_times": ["melt and quench of 2 cells with the learned potential PET-MAD, 64 runs (170 atoms): 3,307 to 7,091 s each on 4 vCPUs (AMD EPYC, Intel Xeon).", "r²SCAN relaxation, 127 runs (170 atoms): 112 to 1,051 s each on 16 vCPUs (AMD EPYC, Intel Xeon).", "HSE06 single point, 4 runs (170 atoms): 429 to 949 s each on 16 vCPUs (AMD EPYC, Intel Xeon)."]}